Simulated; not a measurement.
{"formula": "RbNa3Be4Cl12", "space_group": "R32", "property": "spin–orbit splittings at the band edges", "method": {"name": "r²SCAN with spin–orbit coupling", "program": "dft", "known_error": "In our tests on 11 semiconductors with no atom heavier than tellurium, r²SCAN's split-off energies were typically 5% under the measured ones (in Carrier and Wei, arXiv:cond-mat/0403409), while its gaps are usually too narrow, and its spin splittings have had only one test against measurement (Sakano et al., arXiv:1205.3005)."}, "notes": ["The bands, and so the gap, were made self-consistent with spin–orbit coupling, with no atom moved.", "The remaining notes are on the crystal's structure and ground state.", "The gap of a halide in r²SCAN+rVV10 is typically 25 to 35% too narrow, by our tests."], "values": {"r²SCAN_gap_without_the_coupling_eV": 6.23, "r²SCAN_gap_with_the_coupling_eV": 6.23, "valence_top_at": "Γ", "conduction_bottom_at": "Γ", "valence_spin_splitting_meV": 0, "valence_spin_splitting_coefficient_α_eV_Å": "under 0.05", "conduction_spin_splitting_meV": 0, "conduction_spin_splitting_coefficient_α_eV_Å": "under 0.05"}, "structure": {"cell": {"a": 13.31, "c": 10.228}, "sites": [["Rb", "3a", 0, 0, 0], ["Na", "9d", 0.5539, 0, 0], ["Be", "3b", 0, 0, 0.5], ["Be", "9e", 0.4429, 0, 0.5], ["Cl", "9e", 0.5878, 0, 0.5], ["Cl", "9e", 0.8556, 0, 0.5], ["Cl", "18f", 0.0332, 0.2211, 0.1754]], "relaxed_in": "r²SCAN+rVV10", "starting_structure": "a calculated one from the Alexandria database"}, "ground_state": {"method": "r²SCAN+rVV10", "program": "dft", "energy_above_hull_meV_per_atom": 68, "magnetic_order": "none"}, "notes_on_the_results": {"notes": ["Without the coupling, neither edge is a threefold level that lies clear of the other bands, so no split-off energy is given.", "Spins at the valence edge: the band's two branches lie within 1 meV of each other. Near Γ they have no splitting that is linear in k, or one with a coefficient under 0.05 eV Å. The fit gives about 0.020, which is too small to be resolved here.", "Spins at the conduction edge: the band's two branches lie within 1 meV of each other. Near Γ they have no splitting that is linear in k, or one with a coefficient under 0.05 eV Å."]}, "run_times": {"this_property": ["r²SCAN single point, 2 runs (20 atoms): 12 s (3×3×3 k-mesh) and 26 s (100 k-points) on 4 vCPUs (Intel Xeon).", "r²SCAN single point with band energies (20 atoms, 3×3×3 k-mesh, bands at 31 k-points): 24 s on 16 vCPUs (Intel Xeon).", "r²SCAN single point with band energies (20 atoms, 3×3×3 k-mesh, bands at 3 k-points): 20 s on 4 vCPUs (Intel Xeon).", "r²SCAN+SOC single point with band energies (20 atoms, 3×3×3 k-mesh, with a search for the band edges over many further k-points): 78 s on 16 vCPUs (Intel Xeon).", "Together these used 31 vCPU-minutes."]}}